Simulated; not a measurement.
{"formula": "Mg30AlTiO32", "space_group": "P4/mmm", "property": "magnetic ground state among collinear orders", "method": {"name": "r²SCAN+U (U = 1.4 eV on Ti)", "program": "dft", "known_error": "On oxides and halides with a U in our tests, it told rightly whether a magnet has a net moment or is an antiferromagnet in 158 of 184, missed measured ordered moments by 0.3 μB on average, and gave an order to 10 of 11 that really have none. Its competing phases and elements may have used any of our builds. Put on one zero, their energies agreed within 0.13 meV per atom in nine of ten, but about one magnetic run in fifty ended in another state."}, "notes": ["The moments are spins alone, and a site's is that within a sphere whose radius is about 0.4 of its atom's shortest bond.", "In our tests on oxides, the gap in r²SCAN with a U missed measured ones by 0.5 eV on average, and was about as often too wide as too narrow."], "caution": "Some of these results are doubtful; see the notes after them.", "values": {"magnetic_order": "ferromagnetic", "kind_of_order_is_decided_in_this_method": false, "net_moment_μB_per_formula_unit": 3.0, "magnetisation_T": 0.059, "site_moments_μB": {"Ti": 1.79}}, "structure": {"cell": {"a": 8.427, "c": 8.408}, "sites": [["Mg", "1a", 0, 0, 0], ["Mg", "1b", 0, 0, 0.5], ["Mg", "2e", 0, 0.5, 0.5], ["Mg", "2f", 0, 0.5, 0], ["Mg", "4j", 0.2498, 0.2498, 0], ["Mg", "4k", 0.2507, 0.2507, 0.5], ["Mg", "8s", 0.25, 0, 0.251], ["Mg", "8t", 0.25, 0.5, 0.2527], ["Al", "1c", 0.5, 0.5, 0], ["Ti", "1d", 0.5, 0.5, 0.5], ["O", "2g", 0, 0, 0.2481], ["O", "2h", 0.5, 0.5, 0.2223], ["O", "4i", 0, 0.5, 0.2447], ["O", "4l", 0.2516, 0, 0], ["O", "4m", 0.248, 0, 0.5], ["O", "4n", 0.2622, 0.5, 0], ["O", "4o", 0.2348, 0.5, 0.5], ["O", "8r", 0.2503, 0.2503, 0.2491]], "relaxed_in": "r²SCAN+U (U = 1.4 eV on Ti)", "starting_structure": "a calculated one from the Materials Project"}, "ground_state": {"method": "r²SCAN+U", "program": "dft", "energy_above_hull_meV_per_atom": 47}, "notes_on_the_results": {"notes": ["The lowest calculated mixture of competing phases rests on the fitted energy of Ti, with which that metal's compounds are usually off by 0.1 eV for each of its atoms, and seldom by over 0.3. Alloys and other metal-rich compounds of Ti are left out in r²SCAN+U, and one of them might lower the mixture.", "The magnetic order is undecided, since the lowest states are too close to rank with confidence. One of them has opposed spins and no net moment, and the values are for another. The spins lie 8.4 Å or more apart and hardly couple, so they would be paramagnetic at all but the lowest temperatures.", "This is the lowest state found from seven collinear starts. With the full k-points, and relaxed only where that promised a gain, the best other state, in which the share of Ti–Ti pairs that are opposed is all at 8.41 Å and half at 8.43 Å, lies within 0.1 meV per Ti of it. The gap depends on the order: in r²SCAN+U and on the same k-points, another state, with opposed spins and no net moment, has a gap that is 0.06 eV wider.", "The electrons with a U may settle in several states, and this is the lowest that a search found in this cell."]}}